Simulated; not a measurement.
{"film": "amorphous In–Ga–Zn oxide (In:Ga:Zn = 2:1:1)", "defect": "one added H", "method": "Plane-wave PAW DFT in VASP 6.6.1, with the potentials In_d, Ga_d_GW, Zn, O and H, at 450 eV, in a periodic amorphous cell of about 72 metal atoms, made self-consistent at the one k-point (¼, ¼, ¼). Each run begins with a rough one in PBEsol, which in a charged cell gives a BRMIX warning, as it starts from neutral atoms. Every run is a single point at a structure that r²SCAN relaxed in our DFT code, in a cell that a learned potential had quenched. A defect's structure is a minimum from a search about one site. It needn't be the lowest there, nor its charge the stable one. The cell has one defect for about 100 O, and a uniform background cancels any charge. Its O are matched to the perfect film's by the least movement, which also names any vacant site, and a distance from the defect is from the nearest of that site and its H. r²SCAN and LAK are meta-GGAs, and HSE06 is a screened hybrid. A quadrupole coupling, as NMR sees it, is C_Q = eQV_zz/h, where V_zz is the largest principal value in size of the electric field gradient at the nucleus, with the atoms at rest and no spin. η is that tensor's asymmetry, from 0 to 1, and near 1 the sign of C_Q means little. Q is 2.85783 for ²H, −25.58 for ¹⁷O, 772 for ¹¹⁵In, 107 for ⁷¹Ga and 122 for ⁶⁷Zn, in mb (Pyykkö, Mol. Phys. 116, 1328, 2018), the last good to 8%. The cores are frozen, so their polarisation is left out. The atoms described are any H, any hydroxyl's O, the nearest metal to any H on metal and, where electrons are trapped, the nearby metal or pair of metals whose spheres gain most s electrons in r²SCAN. Beside an H, those must also match the metals that hold the electrons in our DFT code. If that leaves no O or no metal, the most changed one is added, which is that within 4 Å whose 1s level the defect moves most, up or down. In, Ga and Zn count as bonded to O within 2.65, 2.35 and 2.5 Å, and to H within 2.45, 2.2 and 2.25, and H to O within 1.3.", "film's_making": "The film is modelled by 8 cubic, periodic and stoichiometric cells of 171 atoms, with no surface and no hydrogen of their own. A learned potential cooled each from a melt, at 10 K/ps from 1,900 to 700 K, at no pressure. r²SCAN relaxed the cells to zero pressure, though a cube keeps a shear stress of about 1 GPa, and aged them: it put a vacancy (neutral, and +2) or a proton at each O, or a hydride beside each metal atom, relaxed, undid that and relaxed again, and kept any form that was over 0.04 eV lower with no O–O or metal–metal bond. A wider search can still find lower ones. A sputtered or ALD film isn't made so, and its structure may differ.", "known_errors": "Against PySCF's r²SCAN with all electrons in 11 small molecules, the gradients at In, Ga and Zn were on average 10 to 12% too small with the usual potentials, and 2 to 4% with semicore ones, which free the next s and p shells. With either they were about 4% too small at O, and 3% too large at H. In four cells of amorphous InGaZnO₄, semicore potentials raised In's by 10%, Ga's by 9% and Zn's by 4%. No value here is corrected for that. In five defects' cells with the usual potentials, a cutoff of 600 eV or four k-points moved an element's in r²SCAN by under 1% on average. No larger cell was tried, and no second code has repeated a film.", "lab_check": "Against seven measured couplings of Zn, Ga and O in crystalline oxides and hydroxides, r²SCAN's median miss was 20%, which misses our bar of 15%, LAK's 20% and HSE06's 18%. r²SCAN's were 20 to 26% too small at three Ga, 43% at the one Zn, and up to 17% too large at three O. With semicore potentials, which we tried afterwards, its median miss was 18%. We found none at In or H, or in a film.", "series": "Quadrupole couplings: added H atoms in amorphous In–Ga–Zn oxide (In:Ga:Zn = 2:1:1)", "cell": {"name": "cell 8, site 147", "atoms_with_no_defect": "In36 Ga18 Zn18 O99", "side_Å": 12.94, "film's_density_g/cm³": 6.1}, "charge": "−1", "hydrogen_is": "H on metal", "atoms_within_4_Å_of_the_defect_or_described_below,_by_their_numbers_in_this_cell,_xyz_in_Å": "H 171: 0.00 0.00 0.00; In 1: -0.29 -1.29 -1.15; In 15: -1.14 0.93 1.46; O 118: 0.98 1.59 1.26; O 106: -1.03 -1.08 2.08; O 72: -1.92 0.07 -1.76; O 156: 1.98 -0.98 -1.49; In 14: 2.76 0.13 0.13; O 117: -1.52 2.42 -0.08; O 132: 0.20 2.05 -2.08; O 94: -2.06 -2.30 -0.37; Ga 44: -1.62 1.86 -1.92; O 147: 2.36 -1.43 1.53; In 22: 0.80 3.08 -0.25; O 101: 0.73 -3.20 0.10; Zn 65: 0.60 -1.61 2.83; O 151: 2.65 1.82 -1.08; Ga 38: -2.70 -1.67 1.31; O 136: -3.21 0.21 1.38; In 10: 2.01 0.65 -2.94; O 97: -0.13 -2.84 -2.57", "about_this_form": ["This form came from a search for H on metal, which usually isn't the lowest at this charge: in r²SCAN a hydroxyl beside a metal–metal bond is often lower."], "nuclei": [{"nucleus": "²H of atom 171", "is": "an H on metal", "neighbours_(and_how_many_O_each_metal_has)": "In at 1.75 Å (5 O), In at 2.08 Å (5 O); nearest O at 2.25 and 2.56 Å", "C_Q_MHz": {"r²SCAN": 0.065, "LAK": 0.067, "HSE06": 0.065}, "η": {"r²SCAN": 0.24, "LAK": 0.24, "HSE06": 0.24}}, {"nucleus": "¹⁷O of atom 106", "is": "the most changed O within 4 Å", "neighbours_(and_how_many_O_each_metal_has)": "Zn at 1.87 Å (4 O), Ga at 1.93 Å (5 O), In at 2.11 Å (5 O)", "from_the_defect_Å": 2.56, "in_the_perfect_film": "Zn at 1.95 Å (4 O), Ga at 2.10 Å (5 O), In at 2.12 Å (5 O), In at 2.30 Å (6 O)", "moved_from_there_Å": 0.86, "in_the_perfect_film_in_r²SCAN": {"C_Q_MHz": -1.6, "η": 0.58}, "C_Q_MHz": {"r²SCAN": 5.07, "LAK": 4.65, "HSE06": 5.28}, "η": {"r²SCAN": 0.52, "LAK": 0.58, "HSE06": 0.48}}, {"nucleus": "¹¹⁵In of atom 1", "is": "the nearest metal to an H on metal", "neighbours": "O at 2.11, 2.18, 2.22, 2.32 and 2.50 Å; H at 1.75 Å; nearest metal In at 3.17 Å", "from_the_defect_Å": 1.75, "in_the_perfect_film": "O at 2.09, 2.17, 2.17, 2.18, 2.30 and 2.39 Å; nearest metal In at 3.19 Å", "moved_from_there_Å": 0.2, "in_the_perfect_film_in_r²SCAN": {"C_Q_MHz": -216, "η": 0.73}, "C_Q_MHz": {"r²SCAN": -390, "LAK": -389, "HSE06": -407}, "η": {"r²SCAN": 0.85, "LAK": 0.83, "HSE06": 0.84}}], "other_atoms_within_4_Å": {"columns": "the atom (and its neighbours), its distance from the defect in Å, C_Q in MHz in the perfect film in r²SCAN, the same here in r²SCAN, LAK and HSE06, and η here in r²SCAN", "rows": ["In 15 (5 O and 1 H, was 5 O) 2.08 -82 -128 -127 -138 0.40", "O 118 (In4) 2.25 2.05 2.15 2.00 2.32 0.34", "O 72 (In2Ga) 2.61 4.64 4.97 4.65 5.20 0.21", "O 156 (In4, was In3) 2.67 -3.00 1.19 1.15 1.27 0.86", "In 14 (6 O) 2.77 233 274 272 285 0.43", "O 117 (In2GaZn) 2.86 -3.52 -3.32 -3.21 -3.40 0.49", "O 132 (In3Ga) 2.93 -2.05 -1.99 -1.93 -2.01 0.70", "O 94 (In2Ga, was In3Ga) 3.10 -3.71 -4.27 -4.08 -4.42 0.86", "Ga 44 (4 O) 3.12 17.9 15.8 15.8 16.3 0.32", "O 147 (InGa2Zn) 3.15 2.64 2.86 2.70 3.01 0.61", "In 22 (7 O) 3.19 -255 -257 -257 -271 0.78", "O 101 (In3Ga) 3.28 2.65 2.49 2.28 2.65 0.24", "Zn 65 (4 O) 3.31 26.7 38.9 39.7 39.6 0.18", "O 151 (In4) 3.39 -2.25 -2.54 -2.37 -2.67 0.43", "Ga 38 (5 O) 3.44 -18.7 -12.3 -12.3 -12.7 0.78", "O 136 (In2GaZn) 3.50 -1.92 1.69 1.60 1.83 0.81", "In 10 (6 O) 3.62 133 161 161 169 0.66", "O 97 (In4) 3.83 -3.17 -3.10 -2.99 -3.22 0.53"]}, "run_times": ["r²SCAN ground state, with core levels and field gradients, in VASP, 2 runs (171 to 172 atoms): 750 to 1,074 s each on 16 vCPUs (AMD EPYC, Intel Xeon).", "LAK ground state, with core levels and field gradients, in VASP (172 atoms): 640 s on 16 vCPUs (Intel Xeon).", "HSE06 ground state, with core levels and field gradients, in VASP (172 atoms): 3,031 s on 16 vCPUs (AMD EPYC)."]}